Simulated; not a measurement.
{"formula": "ZnAl2Te2Se2", "space_group": "C2", "property": "band gap", "method": {"name": "HSE06, without phonons or spin–orbit coupling, but for the values that name the coupling", "program": "dft", "known_error": "In our tests on 150 semiconductors to which it gave 1 to 4 eV, HSE06 missed the measured gap by 0.3 eV on average, and was up to about 1 eV too narrow in ionic ones."}, "notes": ["The change that spin–orbit coupling makes to the gap is from HSE06 made self-consistent with it.", "In our tests on 16 gaps under 4 eV, HSE06 with the coupling was 0.2 eV narrower than measured on average, and it can be 1 eV narrower in an ionic crystal."], "structure": {"cell": {"a": 8.093, "b": 11.251, "c": 5.802, "beta": 133.95}, "sites": [["Zn", "2a", 0, 0, 0], ["Al", "2a", 0, 0.4973, 0], ["Al", "2b", 0, 0.2659, 0.5], ["Te", "4c", 0.229, 0.6386, 0.4951], ["Se", "4c", 0.2446, 0.3739, -0.0015]], "relaxed_in": "r²SCAN+rVV10", "starting_structure": "a calculated one from the Open Quantum Materials Database"}, "values": {"band_gap_eV": 2.34, "gap_type": "direct", "valence_top_at": "Γ", "conduction_bottom_at": "Γ", "least_direct_gap_eV": 2.34, "band_gap_with_spin_orbit_eV": 2.2, "least_direct_gap_with_spin_orbit_eV": 2.2}, "ground_state": {"method": "r²SCAN+rVV10", "program": "dft", "energy_above_hull_meV_per_atom": 21, "band_gap_eV": 1.93, "band_gap_with_spin_orbit_eV": 1.81, "magnetic_order": "none"}, "run_times": {"this_property": ["HSE06 single point with band energies (7 atoms, 48 k-points, bands at 3 k-points): 18 s on 16 vCPUs (AMD EPYC).", "HSE06 single point (7 atoms, 16 k-points): 8 s on 16 vCPUs (AMD EPYC).", "HSE06+SOC single point (7 atoms, 16 k-points): 32 s on 16 vCPUs (AMD EPYC).", "Together these used 15 vCPU-minutes."]}}